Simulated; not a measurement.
{"formula": "FeCoRhGa", "space_group": "F-43m", "property": "optical response and colour of a metal", "method": {"name": "r²SCAN", "program": "dft", "known_error": "In our tests on 21 metals, its reflectance near 633 nm missed the measured one by 4 percentage points in the median, but by 19 to 28 in copper, TiN and AuAl₂, and in an earlier test by 38 in VN."}, "notes": ["The spectrum is that of independent particles, without local fields or spin–orbit coupling. The free electrons' damping isn't calculated, but taken as 0.1 eV. The transitions between bands are smeared by 0.1 eV, and their lifetimes, which would smooth peaks and dips, are left out.", "A reflectance is a flat surface's at normal incidence, and the colour is that of its mirror reflection in daylight. They and ε are means over polarisations. The film is free-standing and has that mean ε, and the sunlight is AM1.5G. The sphere is far smaller than the wavelength, and a value for a range is a mean over photon energy. The dip is the lowest clear local minimum from 390 to 750 nm, and its place is only rough.", "These are the figures of the magnetic order that is given, and can change much with that order. The plasma energy and colour can be far off if the moments are false.", "The lowest plasmon is taken as the first energy at which ε₁ rises through zero with an ε₂ under 2, or under 5 if that zero is sharp. The strongest peak of energy loss can lie far higher.", "The remaining notes are on the crystal's structure and ground state.", "r²SCAN puts the magnetic metals Cr, Fe and Co too low in energy beside many of their compounds, so one that has been made can seem unstable, most of all where that element is among its competing phases.", "r²SCAN can give a metal moments that are too large, or that the real one lacks, and can choose the wrong order."], "values": {"unscreened_plasma_energy_of_free_electrons_eV": 5.43, "lowest_plasmon_eV": 1.12, "interband_onset_eV": null, "width_of_clear_window_above_plasmon_eV": 0.0, "reflectance_percent": {"450 nm": 51, "550 nm": 60, "633 nm": 61, "650 nm": 58}, "permittivity_at_633_nm": {"ε1": 13, "ε2": 40}, "dip_in_reflectance": {"wavelength_nm": 450, "reflectance_percent": 51}, "interband_ε2": {"0.5 eV": 27, "0.75 eV": 6.1, "1 eV": 2.7, "1.25 eV": 4.6, "1.5 eV": 15, "2 eV": 40, "3 eV": 19, "5 eV": 8.1}, "colour_CIELAB": {"L*": 82, "a*": -1, "b*": 6, "C*": 6}, "sunlight_absorbed_by_an_opaque_piece_percent": 43, "daylight_through_a_10_nm_film_percent": 15, "absorption_of_a_small_sphere_in_water_um2_per_um3": {"400 to 700 nm": 12, "700 to 1350 nm": 6.4}, "mean_interband_ε2_from_800_to_2500_nm": 8.1}, "structure": {"cell": {"a": 5.863}, "sites": [["Fe", "4a", 0, 0, 0], ["Co", "4c", 0.25, 0.25, 0.25], ["Rh", "4d", 0.75, 0.75, 0.75], ["Ga", "4b", 0.5, 0.5, 0.5]], "relaxed_in": "r²SCAN", "starting_structure": "a calculated one from the Open Quantum Materials Database"}, "ground_state": {"method": "r²SCAN", "program": "dft", "energy_above_hull_meV_per_atom": 68, "magnetic_order": "ferromagnetic"}, "notes_on_the_results": {"notes": ["With the transitions between bands, the lowest plasmon lies at 1.12 eV, where the mean ε₁ rises through zero and ε₂, with the free electrons' part, is 4.7. With such a loss a zero counts only if its width is under a fifth of its energy, and this one's width is 0.13 eV, which depends on the assumed damping.", "Up to 8 eV, the mean ε₂ of the transitions between bands has local peaks of 40 at 2.0 eV and 6.5 at 7.5 eV. It is already over 1 at 0.3 eV, the lowest energy that is looked at, so no onset is given. It is over 1 at the plasmon, so no clear window, in which it would stay under 1, opens there.", "Between 0.5 and 5 eV, a small sphere of it in water absorbs with its most prominent peak at 1.08 eV, where its cross-section for each volume is 24 μm² per μm³ and ε is −3.0 + 4.8i. By 5 eV that cross-section has risen further, to 62. The sphere's plasmon needs ε₁ near −3.5 and a small ε₂."]}, "run_times": {"this_property": ["r²SCAN single point with independent-particle optics (4 atoms, 16×16×16 k-mesh, 68 bands, k·p interpolation between the k-points, spin-polarised): 2.4 min on 4 vCPUs (Intel Xeon)."]}}